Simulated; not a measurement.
{"material": "amorphous SiO₂/largely crystalline HfO₂ with an oxide layer of 75% Pb and 25% Ce", "family": "dipole layers between amorphous silica and largely crystalline hafnia", "design": {"dopant": "Pb", "codopant": "Ce", "share": 25}, "added_cations_1e14_per_cm2": {"Ce": 1.81, "Pb": 5.44}, "method": "Learned potentials made this structure. NEP89 quenched the two films, and PET-MAD relaxed them, and then, with every mass set to 25 u, melted the middle of the stack at 5000 K, held it at 3200 K for 4.5 ps, cooled it to 1400 K in 9 ps and then to 100 K, and relaxed it. r²SCAN at 500 eV (PAW, Γ point, dipole correction) then relaxed it for up to 12 steps, towards 0.12 eV/Å. Atoms tagged 0 stayed where the potentials put them, and those tagged 2 moved as one body. The undoped stacks' and crystalline oxides' values were calculated beforehand in the DFT code, with the same PAW files. A threshold shift is the vacuum step of a blank, which is the same stack with a layer of HfO₂, less this stack's.", "check_against_measurements": "This method missed its check: for six elements, differences between mean shifts were 0.32 V off, where 0.25 was allowed and predicting no change gives 0.44. That supports a large change's direction, and not its size. The other quantities are unchecked. No measured shift was compared for Ce. No measured shift was compared for Pb.", "limits": "There is no silicon channel, gate metal or fixed charge, and the layer was put at the interface by hand. The potentials have no explicit long-range electrostatics. PET-MAD's energies favour large dipoles more than r²SCAN's do, so it probably exaggerates differences between layers. The slab's free faces can set its gap. The melt's height is fixed by an assumed volume for each oxide, which the added thickness mostly repeats.", "note": "This is one small glass. Its step scatters from glass to glass by 0.6 to 1.2 V, depending on the layer, so only the mean of many is a prediction. A state's shares are as the DFT code divides it among the atoms, and another division would give other shares.", "zero_of_the_shifts": "The blank only adds HfO₂ to HfO₂, which should shift nothing, yet its vacuum step lies 0.26 ± 0.05 V from that of the stack with no layer, for an unknown cause. So the zero of these shifts is unsure by about that much, and those from the blank were mostly more negative than the measured ones.", "threshold_shift_of_all_cells_V": {"mean": -0.707, "standard_error": 0.065, "cells": 122, "mean_from_the_stack_with_no_layer": -0.448}, "r2SCAN": {"vacuum_step_hafnia_less_silica_eV": -1.754, "slab_gap_eV": 1.495, "highest_filled_state_shares": {"O": 0.74, "Si": 0.0, "Hf": 0.04, "Pb": 0.19, "Ce": 0.02}, "lowest_empty_state_shares": {"O": 0.04, "Si": 0.0, "Hf": 0.0, "Pb": 0.0, "Ce": 0.95}, "threshold_shift_V": 0.385, "largest_force_left_eV_per_angstrom": 0.294, "dopants": {"Ce": {"effective_coordination_number": 5.86, "oxygen_bond_angstrom": 2.281, "share_of_its_oxygens_on_Si": 0.07, "share_of_its_oxygens_on_Hf": 0.93}, "Pb": {"effective_coordination_number": 4.01, "oxygen_bond_angstrom": 2.374, "share_of_its_oxygens_on_Si": 0.33, "share_of_its_oxygens_on_Hf": 0.67}}, "Si_O_Si_bridges": 45, "oxygens_on_one_Si": 7, "O_O_bonds": 0}, "structure_from_the_learned_potentials": {"cell_angstrom": [10.5, 10.5, 30.0], "elements": "O O Si O O O O Si Si O O Si O O O Si O O Si Si Si O O Si O O O Si O O Si Si O O O O O Si Si O O O Si Si O O Si O O Si O O O O O O O O O Si O Si Si O O O O Si Si O O Si Hf O O O Hf Hf O O O Hf O Hf O Hf Hf O O Hf Hf O O O O Hf O O O O Hf Hf O Hf Hf O O O O O O O O O Hf Hf Hf Hf O O O O O Hf O O Hf O O O O Hf O O O Hf Hf O O O Hf O O O O O Pb Pb O O O O Pb O O O O Pb Ce Pb Ce Pb", "tags": "100010111010110001101101111100110011101101010001000101011110010100001000112212121111212222222122211212122112112211121222122111111112122211221221111111111111111111", "positions_angstrom": [[1.215, 2.028, 12.86], [0.514, 7.755, 8.213], [7.578, 5.099, 6.252], [5.448, 2.96, 7.606], [9.892, 8.25, 11.648], [6.96, 9.418, 6.034], [8.526, 7.829, 14.86], [8.035, 2.625, 11.589], [2.767, 0.431, 9.777], [1.35, 4.02, 5.667], [3.698, 8.987, 13.38], [0.034, 3.964, 6.652], [9.91, 0.254, 11.932], [5.159, 8.019, 11.349], [3.249, 5.728, 5.898], [6.077, 6.374, 8.505], [7.47, 6.648, 5.678], [9.688, 6.298, 9.751], [8.891, 9.509, 11.722], [3.808, 7.034, 6.662], [5.55, 3.937, 11.232], [7.543, 1.393, 10.664], [5.039, 7.69, 5.833], [5.975, 2.576, 13.77], [0.267, 5.961, 12.04], [9.673, 2.747, 11.422], [5.141, 2.819, 12.361], [6.282, 6.776, 11.647], [6.71, 7.757, 7.938], [0.316, 5.029, 7.843], [7.919, 0.397, 9.453], [3.766, 8.711, 11.794], [4.504, 6.445, 8.036], [2.979, 3.756, 7.739], [7.556, 2.537, 13.173], [3.504, 10.121, 10.988], [5.397, 5.36, 12.045], [4.164, 3.02, 8.563], [9.474, 6.729, 11.284], [5.686, 1.232, 14.602], [4.05, 3.232, 5.415], [1.787, 5.899, 9.86], [5.555, 2.891, 6.0], [0.354, 1.533, 11.594], [9.461, 0.794, 8.846], [3.743, 1.508, 8.971], [9.966, 0.881, 7.316], [8.136, 9.51, 10.264], [0.534, 10.145, 7.004], [2.902, 4.169, 6.147], [2.411, 9.718, 8.743], [6.283, 6.279, 10.051], [6.595, 4.036, 5.487], [7.157, 3.831, 10.949], [0.008, 2.388, 7.04], [7.796, 9.415, 12.916], [7.974, 6.528, 11.764], [2.571, 5.097, 12.451], [2.508, 7.647, 11.57], [0.559, 6.25, 8.854], [9.084, 4.483, 6.086], [7.231, 8.384, 14.075], [1.488, 8.949, 7.657], [4.604, 3.8, 9.933], [8.576, 0.774, 6.506], [6.12, 1.372, 5.824], [6.996, 5.216, 7.787], [7.029, 0.372, 6.76], [1.85, 6.178, 11.469], [2.605, 8.134, 6.771], [6.599, 0.377, 8.385], [6.583, 7.89, 6.314], [7.008, 9.048, 19.239], [8.383, 3.778, 18.761], [6.563, 5.558, 24.577], [1.644, 0.31, 22.771], [7.003, 2.249, 19.279], [2.755, 9.057, 23.053], [0.27, 0.529, 18.52], [9.421, 3.809, 22.573], [0.457, 3.712, 18.333], [4.307, 3.744, 20.477], [3.171, 0.427, 18.76], [9.765, 3.872, 20.413], [4.121, 2.06, 24.541], [4.963, 0.681, 16.386], [0.169, 0.307, 24.158], [4.174, 0.311, 22.577], [9.37, 2.06, 24.532], [2.758, 2.06, 23.062], [8.005, 5.558, 23.049], [9.368, 5.563, 24.528], [6.565, 9.053, 24.578], [2.98, 2.121, 20.901], [1.312, 2.058, 24.585], [5.42, 0.304, 24.162], [4.172, 3.807, 22.578], [0.188, 8.96, 20.23], [3.773, 7.464, 18.474], [6.89, 3.806, 22.77], [4.291, 7.459, 20.436], [5.418, 7.305, 24.156], [6.109, 4.165, 19.786], [5.419, 3.806, 24.163], [8.007, 2.057, 23.055], [8.318, 5.529, 20.886], [7.295, 7.72, 17.609], [1.641, 3.808, 22.772], [3.489, 5.594, 20.842], [6.198, 7.06, 19.868], [9.419, 7.307, 22.566], [6.891, 0.306, 22.768], [9.26, 5.238, 16.192], [3.657, 9.571, 16.143], [4.654, 3.839, 16.804], [0.166, 3.808, 24.161], [9.186, 7.113, 16.58], [2.755, 5.56, 23.055], [1.311, 5.56, 24.579], [9.423, 0.312, 22.57], [3.258, 5.131, 16.159], [4.169, 7.305, 22.571], [6.564, 2.054, 24.582], [4.098, 0.276, 20.499], [2.995, 9.011, 20.93], [8.269, 8.982, 20.862], [9.661, 0.31, 20.311], [8.273, 2.146, 20.917], [3.52, 3.748, 18.622], [5.476, 9.325, 20.475], [5.942, 5.385, 17.332], [0.166, 7.307, 24.153], [8.01, 0.377, 19.036], [1.638, 7.308, 22.761], [4.121, 9.056, 24.528], [8.005, 9.057, 23.047], [7.237, 5.686, 18.883], [9.154, 6.684, 18.717], [6.889, 7.307, 22.76], [1.313, 9.055, 24.578], [9.831, 7.135, 20.55], [9.37, 9.058, 24.523], [4.12, 5.56, 24.533], [0.452, 5.503, 20.583], [0.268, 2.094, 20.528], [0.546, 7.654, 16.64], [4.32, 5.828, 14.014], [0.917, 4.043, 13.635], [5.518, 3.813, 14.78], [1.413, 1.192, 10.368], [5.701, 9.826, 17.822], [5.436, 1.796, 20.374], [1.847, 5.763, 17.843], [6.055, 2.222, 17.437], [6.208, 8.954, 15.211], [6.343, 7.215, 13.342], [3.563, 2.074, 16.453], [9.321, 3.208, 16.762], [5.136, 7.883, 16.768], [1.592, 9.091, 18.348], [1.796, 2.08, 18.748], [2.129, 9.783, 14.57]]}, "structure_after_r2SCAN": {"cell_angstrom": [10.5, 10.5, 30.0], "elements": "O O Si O O O O Si Si O O Si O O O Si O O Si Si Si O O Si O O O Si O O Si Si O O O O O Si Si O O O Si Si O O Si O O Si O O O O O O O O O Si O Si Si O O O O Si Si O O Si Hf O O O Hf Hf O O O Hf O Hf O Hf Hf O O Hf Hf O O O O Hf O O O O Hf Hf O Hf Hf O O O O O O O O O Hf Hf Hf Hf O O O O O Hf O O Hf O O O O Hf O O O Hf Hf O O O Hf O O O O O Pb Pb O O O O Pb O O O O Pb Ce Pb Ce Pb", "tags": "100010111010110001101101111100110011101101010001000101011110010100001000112212121111212222222122211212122112112211121222122111111112122211221221111111111111111111", "positions_angstrom": [[1.281, 2.086, 12.717], [0.514, 7.755, 8.213], [7.578, 5.099, 6.252], [5.448, 2.96, 7.606], [10.011, 8.306, 11.49], [6.96, 9.418, 6.034], [8.856, 7.868, 14.679], [8.103, 2.694, 11.493], [2.781, 0.434, 9.757], [1.35, 4.02, 5.667], [3.778, 8.955, 13.4], [0.034, 3.964, 6.652], [9.971, 0.318, 11.834], [5.241, 8.081, 11.371], [3.249, 5.728, 5.898], [6.077, 6.374, 8.505], [7.47, 6.648, 5.678], [9.686, 6.268, 9.728], [9.003, 9.554, 11.602], [3.808, 7.034, 6.662], [5.572, 3.995, 11.27], [7.571, 1.434, 10.631], [5.039, 7.69, 5.833], [6.267, 2.786, 13.82], [0.331, 6.041, 11.991], [9.737, 2.812, 11.259], [5.281, 2.939, 12.497], [6.346, 6.807, 11.629], [6.71, 7.757, 7.938], [0.316, 5.029, 7.843], [7.92, 0.42, 9.431], [3.828, 8.75, 11.788], [4.504, 6.445, 8.036], [2.979, 3.756, 7.739], [7.771, 2.622, 13.102], [3.519, 10.148, 10.994], [5.434, 5.442, 12.042], [4.164, 3.02, 8.563], [9.536, 6.783, 11.235], [5.941, 1.536, 14.777], [4.05, 3.232, 5.415], [1.825, 5.946, 9.802], [5.555, 2.891, 6.0], [0.396, 1.598, 11.476], [9.461, 0.794, 8.846], [3.743, 1.508, 8.971], [9.966, 0.881, 7.316], [8.154, 9.525, 10.206], [0.534, 10.145, 7.004], [2.902, 4.169, 6.147], [2.411, 9.718, 8.743], [6.323, 6.32, 10.042], [6.595, 4.036, 5.487], [7.175, 3.886, 10.908], [0.008, 2.388, 7.04], [7.944, 9.439, 12.809], [8.042, 6.618, 11.745], [2.609, 5.066, 12.316], [2.611, 7.65, 11.548], [0.559, 6.25, 8.854], [9.084, 4.483, 6.086], [7.505, 8.383, 13.958], [1.488, 8.949, 7.657], [4.622, 3.772, 9.965], [8.576, 0.774, 6.506], [6.12, 1.372, 5.824], [6.996, 5.216, 7.787], [7.029, 0.372, 6.76], [1.92, 6.201, 11.403], [2.605, 8.134, 6.771], [6.599, 0.377, 8.385], [6.583, 7.89, 6.314], [7.981, 9.738, 19.037], [9.366, 4.476, 18.686], [7.599, 6.267, 24.496], [2.68, 1.019, 22.69], [7.958, 2.953, 19.198], [3.791, 9.766, 22.972], [1.261, 1.204, 18.437], [10.457, 4.517, 22.491], [1.433, 4.409, 18.388], [5.306, 4.45, 20.411], [4.246, 1.029, 18.619], [10.782, 4.557, 20.334], [5.156, 2.769, 24.46], [5.38, 1.182, 16.666], [1.204, 1.015, 24.077], [5.21, 1.019, 22.496], [10.405, 2.768, 24.451], [3.794, 2.768, 22.98], [9.041, 6.266, 22.968], [10.404, 6.271, 24.447], [7.6, 9.762, 24.496], [3.984, 2.802, 20.787], [2.348, 2.767, 24.504], [6.455, 1.013, 24.081], [5.207, 4.516, 22.496], [1.21, 9.716, 20.272], [4.564, 8.116, 18.565], [7.926, 4.514, 22.689], [5.296, 8.182, 20.414], [6.454, 8.014, 24.074], [7.105, 4.883, 19.743], [6.455, 4.515, 24.082], [9.042, 2.766, 22.974], [9.326, 6.26, 20.771], [8.234, 8.351, 17.451], [2.677, 4.517, 22.69], [4.467, 6.302, 20.812], [7.117, 7.761, 19.653], [10.454, 8.015, 22.485], [7.927, 1.015, 22.686], [10.584, 5.99, 16.185], [4.164, 10.096, 16.257], [5.658, 4.476, 16.726], [1.202, 4.516, 24.079], [10.004, 7.834, 16.34], [3.791, 6.268, 22.974], [2.346, 6.269, 24.498], [10.458, 1.02, 22.489], [4.603, 6.267, 16.323], [5.205, 8.014, 22.49], [7.599, 2.763, 24.5], [5.117, 0.964, 20.428], [4.023, 9.743, 20.886], [9.244, 9.644, 20.723], [10.639, 1.004, 20.216], [9.269, 2.859, 20.822], [4.407, 4.598, 18.606], [6.497, 10.032, 20.354], [7.084, 5.888, 17.258], [1.202, 8.016, 24.071], [8.953, 1.086, 18.929], [2.674, 8.017, 22.679], [5.157, 9.764, 24.446], [9.041, 9.765, 22.966], [8.285, 6.378, 18.814], [10.178, 7.504, 18.565], [7.925, 8.016, 22.679], [2.348, 9.763, 24.496], [10.795, 7.92, 20.444], [10.406, 9.767, 24.442], [5.155, 6.269, 24.452], [1.441, 6.252, 20.451], [1.265, 2.768, 20.456], [1.112, 8.921, 16.08], [4.267, 6.379, 13.921], [0.92, 4.104, 13.407], [6.116, 4.113, 14.787], [1.432, 1.222, 10.26], [6.584, 10.378, 17.69], [6.439, 2.511, 20.345], [2.866, 6.314, 18.152], [6.77, 2.85, 17.493], [6.557, 9.046, 15.093], [6.468, 7.258, 13.343], [4.154, 2.871, 16.674], [10.397, 3.954, 16.752], [5.897, 8.188, 16.843], [2.444, 9.713, 18.126], [2.809, 2.746, 18.664], [2.528, 10.298, 14.638]]}, "run_times": ["melt and quench of 2 cells with the learned potential PET-MAD, 64 runs (162 atoms): 2,190 to 7,304 s each on 4 vCPUs (AMD EPYC, Intel Xeon).", "r²SCAN relaxation, 128 runs (162 atoms): 320 to 14,587 s each on 16 vCPUs (AMD EPYC, Intel Xeon).", "HSE06 single point, 3 runs (162 atoms): 591 to 923 s each on 16 vCPUs (AMD EPYC)."]}